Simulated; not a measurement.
{"fragment": "CH3N(CH2)NH", "formula": "C2H6N2", "face": "Pt(111)", "about": "Part of a network of reactions for the thermal atomic layer deposition of Pt on itself. The slab was cut from the crystal at rev-vdW-DF2's lattice (a = 3.954 Å), and is 6.8 Å thick, with its lowest 50% of atoms held. In rev-vdW-DF2's tests of this slab with Cl, CO and an adatom, a finer k-mesh than the energies' moved an energy of adsorption by up to 0.02 eV (1.5%), a wider cell (where the site was the same) by 0.03 eV (1.7%), and more held layers by 0.04 eV (2.7%), where the percentages are of those energies' mean size.", "method": "Plane-wave PAW DFT. rev-vdW-DF2 made the structures and vibrations, from starts that learned potentials proposed, and r²SCAN+rVV10, optB88-vdW and RPBE are single points on those structures. optB88-vdW is close kin to rev-vdW-DF2, so their agreement shows little, and RPBE has no dispersion, so it binds large fragments too weakly. A star marks what is adsorbed. Each fragment is alone in its cell on a clean face, where a film that grows is crowded and rough. Energies are electronic, with no zero-point energy unless they say so. The slab is Pt76, with its lowest 38 atoms held, in a cell of 1.29 nm² by 25 Å, with a dipole correction. Its k-mesh is 2×2 shifted for structures and 3×3 shifted for energies, which are extrapolated from a Gaussian smearing of 0.2 eV. Each energy had a search for lower electronic states. rev-vdW-DF2's also tested for a magnet, and the other methods have spin only where it found one. Free molecules and solids were relaxed in rev-vdW-DF2 too, in cells and meshes of their own, and each method has one cutoff for them and the slab. Atoms count as bonded within 1.22 times the sum of their covalent radii plus 0.1 Å, and hollows of different stacking aren't told apart. Wavenumbers are with the slab held still, so by the reduced mass the stretch of a bond to one of its atoms is too low, by up to about half where that atom is much the lighter.", "search": "The learned potential PET-MAD relaxed 112 starts, which were made by docking it at random sites. It then tried 64 changes to the lowest. Another learned potential relaxed 144 more starts. DFT relaxed 4 of the proposed structures.", "known_errors": ["Against 9 binding energies of H, O and small molecules on Ru, Rh and Ir, derived from measurements, the mean absolute error was 0.33 eV (29% of the mean size) in rev-vdW-DF2, 0.49 (43%) in r²SCAN+rVV10, 0.33 (29%) in optB88-vdW and 0.29 (25%) in RPBE. In rev-vdW-DF2, all of them were too strong. RPBE's error is mostly that of NH₃ and two alkanes, which it binds too weakly or not at all. In rev-vdW-DF2, 7 differences between them of over 0.2 eV (0.61 on average) were 25% off, and 100% had the right sign. So rev-vdW-DF2 missed our pass mark (0.2 eV and 25%, with differences under 50% off and 85% right in sign). Trends between faces are barely tested. No measured case had a halogen, a precursor or a large ligand, or was on Mo or a compound.", "A random 75 early fragments were searched again, about three times as hard and from another seed. In rev-vdW-DF2 that found a state over 0.1 eV lower (3% of a mean formation energy) in 6 of them, by at most 0.8 eV. The larger ones among them had had about 50 to 65 starts on PET-MAD, where later ones have 112."], "formation_energy_eV": {"reaction": "2 CH4(g) + 2 NH3(g) → CH3N(CH2)NH* + 4 H2(g)", "rev-vdW-DF2": 2.57, "r²SCAN+rVV10": 2.58, "optB88-vdW": 2.62, "RPBE": 4.51, "range": "1.94 eV, 63% of their mean size (0.05 eV without RPBE)", "signs": "agree"}, "in_rev-vdW-DF2": {"bonded": "C to 1 Pt; N to 1 Pt; N to 2 Pt", "bonds_to_the_slab_Å": {"C1–Pt(s)": [2.07], "N4–Pt(s)": [2.11], "N9–Pt(s)": [2.07, 2.13]}, "own_bonds_Å": {"C1–N4": 1.5, "N4–C5": 1.48, "N4–N9": 1.46}, "bader_charge_e": -0.1, "bader_charges_e": {"C1": 0.19, "N4": -0.6, "C5": 0.29, "N9": -0.6}, "work_function_eV": {"clean": 5.95, "with_it": 4.78}, "d_band_centre_of_the_bonded_atoms_when_clean_eV": -2.18, "largest_move_of_a_slab_atom_Å": 0.22, "wavenumbers_cm-1": "159 172 220 264 295 373 392 537 565 604 725 728 759 844 1011 1087 1113 1157 1183 1289 1378 1397 1424 1430 2919 2950 3017 3035 3054 3282", "poses_and_their_eV_above_it_on_the_structures_mesh": [["C to 1 Pt; N to 1 Pt; N to 2 Pt", 0.0], ["C to 1 Pt; N to 1 Pt (×2)", 0.05], ["C to 1 Pt; N to 2 Pt", 0.08], ["C to 1 Pt; N to 1 Pt", 0.11]], "structure_Å": "C1 0.00 0.00 2.02; H2 -0.42 -0.85 2.58; H3 -0.14 0.95 2.56; N4 1.46 -0.28 1.84; C5 2.10 -0.98 2.97; H6 2.01 -0.36 3.89; H7 1.60 -1.94 3.11; H8 3.16 -1.15 2.73; N9 2.21 0.93 1.48; H10 2.44 1.46 2.33; Pt(s) -0.93 0.09 0.17; Pt(s) 1.49 -1.25 -0.03; Pt(s) 1.20 1.94 -0.01; Pt(s) 3.80 0.66 0.09"}, "run_times": ["a search for a fragment's poses with the learned potential PET-MAD (86 atoms): 923 s on 16 vCPUs (Intel Xeon).", "relaxations with a learned potential, and not DFT (86 atoms): 13 s on one shared H100.", "rev-vdW-DF2 relaxation of a slab, 5 runs (76 to 86 atoms): 85 to 245 s each on 16 vCPUs (AMD EPYC, Intel Xeon).", "rev-vdW-DF2 single point on a slab, with a search for lower electronic states, 4 runs (76 to 86 atoms): 26 to 684 s each on 16 vCPUs (AMD EPYC, Intel Xeon).", "r²SCAN+rVV10 single point on a slab, with a search for lower electronic states, 2 runs (76 to 86 atoms): 201 to 331 s each on 16 vCPUs (AMD EPYC, Intel Xeon).", "optB88-vdW single point on a slab, with a search for lower electronic states, 2 runs (76 to 86 atoms): 106 to 205 s each on 16 vCPUs (AMD EPYC, Intel Xeon).", "RPBE single point on a slab, with a search for lower electronic states, 2 runs (76 to 86 atoms): 68 to 88 s each on 16 vCPUs (AMD EPYC, Intel Xeon).", "rev-vdW-DF2 force constants of an adsorbate by finite differences in the DFT code, 2 runs (86 atoms): 868 to 1,152 s each on 16 vCPUs (Intel Xeon)."]}